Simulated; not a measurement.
{"formula": "ScTiAu4Ga2", "space_group": "P4/mmm", "property": "relaxed structure and formation energy", "method": {"name": "r²SCAN", "program": "our DFT code", "known_error": "On alloys and other crystals with few anions or none in our tests, it missed measured formation enthalpies by 0.05 eV per atom and volumes by 1.5% on average. Its competing phases and elements may have used any of our builds. Put on one zero, their energies agreed within 0.13 meV per atom in nine of ten, but about one magnetic run in fifty ended in another state."}, "notes": ["A learned potential took the relaxation's first steps, and DFT finished it. No distortion of lower symmetry was looked for, except any that an order of spins or orbitals brings, so the crystal may be unstable against one.", "The values with spin–orbit coupling rest on a further run, with no atom moved. All the others leave it out. In our tests on six compounds, our DFT code and VASP differed by 0.01 eV per atom on average in the coupling's effect on the formation energy.", "The hull is built from a list of measured and predicted phases of these elements, in the same method. Most of those were relaxed by a learned potential and then loosely by DFT, which in a few left the potential's cell as it was.", "In our tests the cohesive energies of 22 transition metals missed by 0.4 eV per atom on average, and a compound carries its elements' errors in proportion.", "The states at the Fermi level are averaged over about 0.1 eV.", "A label such as Ga1 counts that element's sites, in the structure's order.", "Our list of phases has no other structure of this formula, so none was compared."], "values": {"formation_energy_eV_per_atom": -0.485, "energy_above_hull_meV_per_atom": 82, "cohesive_energy_eV_per_atom": 4.0, "band_gap_eV": 0.0, "states_at_fermi_level_per_eV_per_atom": 0.31, "unenhanced_sommerfeld_coefficient_mJ_per_K2_per_mol_of_atoms": 0.73, "density_g_per_cm3": 12.38, "volume_Å3_per_atom": 17.11, "magnetic_order": "none", "formation_energy_with_spin_orbit_eV_per_atom": -0.503, "band_gap_with_spin_orbit_eV": 0.0, "states_at_fermi_level_with_spin_orbit_per_eV_per_atom": 0.31, "dimensions_of_bonding": 3, "is_polar": false, "nearest_neighbours_Å": {"Au–Ga": 2.78, "Ti–Au": 2.78, "Sc–Au": 2.85}, "neighbours": {"Sc": "8 Au at 2.85 Å and 6 Ga (4 at 3.24 and 2 at 3.26 Å)", "Ti": "8 Au at 2.78 Å and 6 Ga (4 at 3.24 and 2 at 3.26 Å)", "Au": "2 Ti at 2.78 Å, 4 Ga (2 at 2.78 and 2 at 2.85 Å), 2 Sc at 2.85 Å and 5 Au (1 at 3.14 and 4 at 3.24 Å)", "Ga1": "8 Au at 2.78 Å, 4 Ti at 3.24 Å and 2 Sc at 3.26 Å", "Ga2": "8 Au at 2.85 Å, 4 Sc at 3.24 Å and 2 Ti at 3.26 Å"}, "lowest_mixture_of_other_formulas": [{"formula": "ScAu2", "space_group": "I4/mmm", "share_of_atoms": 0.375, "formation_energy_eV_per_atom": -0.874, "structure_is_from": "the Materials Project"}, {"formula": "AuGa2", "space_group": "Fm-3m", "share_of_atoms": 0.25, "formation_energy_eV_per_atom": -0.225, "structure_is_from": "the Materials Project"}, {"formula": "TiAuGa", "space_group": "P6_3mc", "share_of_atoms": 0.25, "formation_energy_eV_per_atom": -0.489, "structure_is_from": "our own calculations"}, {"formula": "TiAu2", "space_group": "Cmcm", "share_of_atoms": 0.125, "formation_energy_eV_per_atom": -0.489, "structure_is_from": "our own calculations"}], "energy_above_that_mixture_meV_per_atom": 82}, "structure": {"cell": {"a": 4.579, "c": 6.527}, "sites": [["Sc", "1a", 0, 0, 0], ["Ti", "1d", 0.5, 0.5, 0.5], ["Au", "4i", 0, 0.5, 0.2592], ["Ga", "1b", 0, 0, 0.5], ["Ga", "1c", 0.5, 0.5, 0]], "relaxed_in": "r²SCAN", "before_relaxation": {"source": "a calculated one from the Open Quantum Materials Database", "space_group": "P4/mmm", "cell": {"a": 4.621, "c": 6.58}, "sites": [["Sc", "1a", 0, 0, 0], ["Ti", "1d", 0.5, 0.5, 0.5], ["Au", "4i", 0, 0.5, 0.2581], ["Ga", "1b", 0, 0, 0.5], ["Ga", "1c", 0.5, 0.5, 0]]}}, "notes_on_the_results": {"notes": ["The formation energy is relative to hcp Sc (ferromagnetic in r²SCAN, unlike the real metal; the moments lower that metal by about 40 meV per Sc atom), ω-Ti (lower in r²SCAN than its usual form), fcc Au and α-Ga.", "No lower state came from starting with parallel or opposed spins."]}, "run_times": {"relaxation_and_ground_state": ["The learned potential PET-MAD, first guess at the structure, which DFT may not use (8 atoms): 20 s on 4 vCPUs (Intel Xeon).", "Our DFT code, r²SCAN single point, 9 runs: from 7 s (8 atoms, 256 k-points, light settings) to 40 s (16 atoms, 128 k-points, spin-polarised, light settings) on 4 vCPUs (AMD EPYC), summing to 3.0 min.", "Our DFT code, r²SCAN single point (16 atoms, 128 k-points, spin-polarised, light settings): 19 s on 16 vCPUs (Intel Xeon).", "Our DFT code, r²SCAN relaxation (8 atoms, 256 k-points, 4 steps): 11 s on 4 vCPUs (AMD EPYC).", "Our DFT code, r²SCAN single point with band energies (8 atoms, 360 k-points, bands at 157 k-points): 18 s on 4 vCPUs (AMD EPYC).", "Our DFT code, r²SCAN single point with density of states (8 atoms, 245 k-points, 1,960-point k-mesh for the density of states): 17 s on 4 vCPUs (AMD EPYC).", "Our DFT code, r²SCAN+SOC single point with density of states (8 atoms, 245 k-points, 1,960-point k-mesh for the density of states): 29 s on 16 vCPUs (AMD EPYC).", "Together these used 29 vCPU-minutes."]}}